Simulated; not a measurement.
{"formula": "Mg2IrGe2", "space_group": "P4/mbm", "property": "electric field gradients and quadrupole couplings", "method": {"name": "r²SCAN", "program": "dft", "known_error": "These runs use's own PAW data, which differ from the ground state's."}, "notes": ["The gradients are for atoms at rest. Vzz is the tensor's principal value of largest size. A coupling is the size of eQVzz/h, for the isotope's tabulated quadrupole moment Q (Stone, IAEA, INDC(NDS)-0833, 2021).", "Spin–orbit coupling is left out, which can move the gradients at and beside Ir. In our tests it moved some heavy elements' by next to nothing, and Bi's in Bi₂Se₃ by over half."], "caution": "Some of these results are doubtful; see the notes after them.", "values": {"sites": {"Mg": {"Vzz_1e21_V_per_m2": -0.27, "asymmetry": 0.31, "isotope": "25Mg", "quadrupole_coupling_size_MHz": 1.3, "highest_NQR_line_MHz": 0.381}, "Ir": {"Vzz_1e21_V_per_m2": 29.6, "asymmetry": 0.0, "Vzz_axis": "along c", "isotope": "191Ir", "quadrupole_coupling_size_MHz": 584, "highest_NQR_line_MHz": 292}, "Ge": {"Vzz_1e21_V_per_m2": -9.07, "asymmetry": 0.71, "isotope": "73Ge", "quadrupole_coupling_size_MHz": 43.0, "highest_NQR_line_MHz": 6.87}}}, "structure": {"cell": {"a": 6.393, "c": 4.172}, "sites": [["Mg", "4g", 0.1775, 0.6775, 0], ["Ir", "2b", 0, 0, 0.5], ["Ge", "4h", 0.3644, 0.8644, 0.5]], "relaxed_in": "r²SCAN", "starting_structure": "a calculated one from the Open Quantum Materials Database"}, "ground_state": {"method": "r²SCAN", "program": "dft", "energy_above_hull_meV_per_atom": 26, "magnetic_order": "none"}, "notes_on_the_results": {"notes": ["By Löwdin's projections in the DFT code, Ir's d orbitals hold 8.30 electrons, and dxy + dx²−y² − (dxz + dyz)/2 − dz² is −0.34, with z along the axis of Vzz. These counts move charge from anions to cations, so they compare only between sites with like neighbours, and to about 0.03 electron. A positive imbalance makes Vzz more positive, but uneven p orbitals, which aren't counted, often outweigh it.", "The gradient at Ir is less sure than the known error says.", "At Mg and Ge, a coarser mesh of k-points may change the gradient by up to a quarter, or by 0.04 × 10²¹ V/m² where it is small."]}, "run_times": {"this_property": ["r²SCAN single point with electric field gradients (10 atoms, 2,268 k-points): 69 s on 4 vCPUs (Intel Xeon).", "r²SCAN single point with electric field gradients on a coarser k-mesh as a check (10 atoms, 1,078 k-points): 51 s on 4 vCPUs (Intel Xeon).", "r²SCAN single point (10 atoms, 504 k-points): 20 s on 4 vCPUs (AMD EPYC).", "Together these used 9.3 vCPU-minutes."]}}